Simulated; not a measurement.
{"formula": "Ta2BS", "space_group": "P6_3/mmc", "property": "relaxed structure and formation energy", "method": {"name": "r²SCAN", "program": "dft", "known_error": "On compounds other than oxides and halides in our tests, it missed measured formation enthalpies by 0.06 eV per atom and volumes by 1.6% on average. Its competing phases and elements may have used one too. Put on one zero, their energies agreed within 0.13 meV per atom in nine of ten, but about one magnetic run in fifty ended in another state."}, "notes": ["A learned potential took the relaxation's first steps, and DFT finished it. No distortion of lower symmetry was looked for, except any that an order of spins or orbitals brings, so the crystal may be unstable against one.", "The values with spin–orbit coupling rest on a further run, with no atom moved. All the others leave it out.", "The hull is built from a list of measured and predicted phases of these elements, in the same method. Most of those were relaxed by a learned potential and then loosely by DFT, which in a few left the potential's cell as it was.", "In our tests the cohesive energies of 22 transition metals missed by 0.4 eV per atom on average, and a compound carries its elements' errors in proportion.", "The states at the Fermi level are averaged over about 0.1 eV.", "The formation energy is relative to bcc Ta, α-rhombohedral B and orthorhombic S₈.", "Our list of phases has no other structure of this formula, so none was compared."], "values": {"formation_energy_eV_per_atom": -0.946, "energy_above_hull_meV_per_atom": 20, "cohesive_energy_eV_per_atom": 7.21, "band_gap_eV": 0.0, "states_at_fermi_level_per_eV_per_atom": 0.28, "unenhanced_sommerfeld_coefficient_mJ_per_K2_per_mol_of_atoms": 0.66, "density_g_per_cm3": 11.98, "volume_Å3_per_atom": 14.03, "magnetic_order": "none", "formation_energy_with_spin_orbit_eV_per_atom": -0.941, "band_gap_with_spin_orbit_eV": 0.0, "states_at_fermi_level_with_spin_orbit_per_eV_per_atom": 0.28, "dimensions_of_bonding": 3, "is_polar": false, "nearest_neighbours_Å": {"Ta–B": 2.25, "Ta–S": 2.61}, "neighbours": {"Ta": "3 B at 2.25 Å, 3 S at 2.61 Å and 10 Ta (3 at 2.98, 6 at 3.36 and 1 at 3.48 Å) [TaB₃S₃ octahedron, angles 80 to 97°]", "B": "6 Ta at 2.25 Å", "S": "6 Ta at 2.61 Å"}, "lowest_mixture_of_other_formulas": [{"formula": "TaB", "space_group": "Cmcm", "share_of_atoms": 0.5, "formation_energy_eV_per_atom": -0.884, "structure_is_from": "the Materials Project"}, {"formula": "Ta2S3", "space_group": "P6_322", "share_of_atoms": 0.25, "formation_energy_eV_per_atom": -1.215, "structure_is_by_analogy": true}, {"formula": "Ta3S2", "space_group": "Aem2", "share_of_atoms": 0.25, "formation_energy_eV_per_atom": -0.88, "structure_is_from": "the Materials Project"}], "energy_above_that_mixture_meV_per_atom": 20}, "structure": {"cell": {"a": 3.358, "c": 11.492}, "sites": [["Ta", "4f", "1/3", "2/3", 0.5986], ["B", "2a", 0, 0, 0], ["S", "2c", "1/3", "2/3", 0.25]], "relaxed_in": "r²SCAN", "before_relaxation": {"source": "a calculated one from the Open Quantum Materials Database", "space_group": "P6_3/mmc", "cell": {"a": 3.362, "c": 11.564}, "sites": [["Ta", "4f", "1/3", "2/3", 0.5992], ["B", "2a", 0, 0, 0], ["S", "2c", "1/3", "2/3", 0.25]]}}, "notes_on_the_results": {"notes": ["Through its 3 S, Ta shares a face with 1 Ta, and corners with 12 Ta (Ta–S–Ta 80 to 136°). That count leaves out B.", "The relaxed crystal is itself among the listed phases, one from OQMD.", "No lower state came from starting with parallel spins."]}, "run_times": {"relaxation_and_ground_state": ["The learned potential PET-MAD, first guess at the structure, which DFT may not use (8 atoms): 8 s on 4 vCPUs (Intel Xeon).", "r²SCAN single point, 5 runs (8 atoms): from 4 s (363 k-points, spin-polarised, light settings) to 18 s (1,125 k-points) on 4 vCPUs, summing to 42 s.", "r²SCAN relaxation, 2 runs (8 atoms): 9 s (1,125 k-points, 4 steps) and 12 s (484 k-points, 7 steps) on 4 vCPUs (Intel Xeon 6975P-C).", "r²SCAN single point with band energies (8 atoms, 576 k-points, bands at 184 k-points): 8 s on 4 vCPUs (AMD EPYC 9R45).", "r²SCAN single point with density of states (8 atoms, 243 k-points, 1,944-point k-mesh for the density of states): 6 s on 4 vCPUs (Intel Xeon 6975P-C).", "r²SCAN+SOC single point with density of states (8 atoms, 243 k-points, 1,944-point k-mesh for the density of states): 13 s on 16 vCPUs (AMD EPYC).", "Together these used 9.1 vCPU-minutes."]}}